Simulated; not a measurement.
{"formula": "Rh2SbAs", "space_group": "P2_1/m", "property": "electric field gradients and quadrupole couplings", "method": {"name": "r²SCAN", "program": "dft", "known_error": "In our tests on 74 crystals, 83 quadrupole couplings of various elements lay typically 10% from the measured ones, and within 25% four times in five, though small ones can be far off."}, "notes": ["The gradients are for atoms at rest. Vzz is the tensor's principal value of largest size. A coupling is the size of eQVzz/h, for the isotope's tabulated quadrupole moment Q (Stone, IAEA, INDC(NDS)-0833, 2021). A site's number counts its element's sites in the structure's order.", "Spin–orbit coupling is left out, which can move the gradients at and beside Sb. In our tests it moved some heavy elements' by next to nothing, and Bi's in Bi₂Se₃ by over half."], "caution": "Some of these results are doubtful; see the notes after them.", "values": {"sites": {"Rh1": {"Vzz_1e21_V_per_m2": -2.34, "asymmetry": 0.4}, "Rh2": {"Vzz_1e21_V_per_m2": 0.79, "asymmetry": 0.12}, "Sb": {"Vzz_1e21_V_per_m2": 13.8, "asymmetry": 0.8, "isotope": "121Sb", "quadrupole_coupling_size_MHz": 181, "highest_NQR_line_MHz": 49.5}, "As": {"Vzz_1e21_V_per_m2": 8.28, "asymmetry": 0.9, "Vzz_axis": "at 89° to its shortest bond (to Rh)", "isotope": "75As", "quadrupole_coupling_size_MHz": 62.3, "highest_NQR_line_MHz": 35.1}}}, "structure": {"cell": {"a": 5.825, "b": 3.763, "c": 6.265, "beta": 90.5}, "sites": [["Rh", "2e", 0.0024, 0.25, 0.2141], ["Rh", "2e", 0.4937, 0.25, 0.3173], ["Sb", "2e", 0.2997, 0.25, 0.9077], ["As", "2e", 0.8004, 0.25, 0.5835]], "relaxed_in": "r²SCAN", "starting_structure": "a calculated one from the Open Quantum Materials Database"}, "ground_state": {"method": "r²SCAN", "program": "dft", "energy_above_hull_meV_per_atom": 37, "magnetic_order": "none"}, "notes_on_the_results": {"notes": ["By Löwdin's projections, As's p orbital along the axis of Vzz holds 1.08 electrons, and the two across it 1.16 each on average. These counts move charge from anions to cations, so they compare only between sites with like neighbours, and to about 0.03 electron. In our tests an imbalance of under 0.2 electron followed the gradient poorly.", "At Rh1, Rh2 and Sb, a coarser mesh of k-points may change the gradient by up to a quarter, or by 0.04 × 10²¹ V/m² where it is small.", "Where the asymmetry is near 1, Vzz's sign and axis say little.", "The remaining notes are on the crystal's structure and ground state.", "Another structure of this formula, one from Alexandria in space group P2_1/c, lies 5 meV per atom below the crystal."]}, "run_times": {"this_property": ["r²SCAN single point with electric field gradients, 2 runs (8 atoms): 19 s (1,320 k-points) and 34 s (2,772 k-points) on 16 vCPUs (AMD EPYC).", "r²SCAN single point (8 atoms, 648 k-points): 17 s on 16 vCPUs (AMD EPYC).", "Together these used 19 vCPU-minutes."]}}